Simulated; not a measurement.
{"formula": "Rb4As3", "space_group": "Cmcm", "property": "orbital make-up of the electronic states", "method": {"name": "r²SCAN+rVV10, with Löwdin's projections of the states", "program": "our DFT code", "known_error": "In our tests on 61 crystals, our DFT code and VASP agreed within 0.05 eV on a centre and 1 point on a share nine times in ten, but another choice of orbitals often changes a share by 10 to 60% of itself, and typically moves a centre by 0.1 eV, or by 0.3 for an early metal's d and 0.7 for a metal's p."}, "notes": ["Our DFT code projects the states on free atoms' orbitals, made orthogonal by Löwdin's method, and our own script averages over energy, so counts and shares are approximate.", "A shell's centre is the mean energy of the middle 80% of its filled states, over all its element's atoms, and its marks are the means around their 10% and 90% points. Its count includes its share of the bonds, so a formally empty shell has one too.", "Energies are from the valence-band top, and states are counted down to −17 eV. A shell may have gaps between its marks, so its centre is a mean and needn't be a level. Weight in a distant band can pull a mark far out, and the centre too.", "The shares of the highest filled and the lowest empty state are means over any states that are degenerate with them. Those within 0.3 eV can differ, since a flatter band nearby can outweigh that state.", "The rest of the states lies in shells that aren't named, such as most elements' outer s, or in no orbital, as between the atoms. Most metals' empty p shells aren't projected on, so their neighbours' counts and shares take in part of that weight.", "These states are calculated without spin–orbit coupling, which would split Rb 4p.", "The remaining notes are on the crystal's structure and ground state.", "r²SCAN+rVV10 can choose the wrong magnetic order, or give one to a crystal that really has none."], "caution": "The crystal's structure or ground state is in some doubt; see the notes after the results.", "values": {"filled_shells": {"Rb 4p": {"electrons_per_atom": 6.0, "centre_eV": -12.3, "lower_mark_eV": -12.9, "upper_mark_eV": -11.9}, "As 4s": {"electrons_per_atom": 1.7, "centre_eV": -9.95, "lower_mark_eV": -12.8, "upper_mark_eV": -7.1}, "As 4p": {"electrons_per_atom": 4.1, "centre_eV": -1.85, "lower_mark_eV": -5.1, "upper_mark_eV": -0.5}}, "shares_within_0.3_eV_of_the_valence_band_top_percent": {"As 4p": 86, "the rest": 14}, "shares_within_0.3_eV_of_the_conduction_band_bottom_percent": {"As 4p": 86, "the rest": 14}, "shares_of_the_highest_filled_state_percent": {"As 4p": 90, "the rest": 10}, "shares_of_the_lowest_empty_state_percent": {"As 4p": 78, "As 4s": 1, "the rest": 21}}, "structure": {"cell": {"a": 5.354, "b": 11.934, "c": 15.765}, "sites": [["Rb", "4a", 0, 0, 0], ["Rb", "4c", 0, 0.0241, 0.25], ["Rb", "8f", 0, 0.3096, 0.1096], ["As", "4c", 0, 0.7226, 0.25], ["As", "8f", 0, 0.3835, 0.6196]], "relaxed_in": "r²SCAN+rVV10", "starting_structure": "a calculated one, made by putting other elements into a structure from the Materials Project or the Crystallography Open Database and relaxing it with the learned potential PET-OMat"}, "ground_state": {"method": "r²SCAN+rVV10", "program": "our DFT code", "energy_above_hull_meV_per_atom": 3, "magnetic_order": "antiferromagnetic"}, "notes_on_the_results": {"notes": ["The highest energy at which Rb 4p holds most of the states is −11.42 eV, and the next band begins 1.30 eV above that.", "The remaining notes are on the crystal's structure and ground state.", "In r²SCAN+rVV10, a gap as narrow as this crystal's is often half the real one, or less."]}, "run_times": {"this_property": ["Our DFT code, r²SCAN+rVV10 single point with density of states (28 atoms, 45 k-points, 216-point k-mesh for the density of states, spin-polarised): 8.8 min on 16 vCPUs (Intel Xeon)."]}}